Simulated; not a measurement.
{"step": "BH3* → BH2* + H*", "covered_by": "acac*, 3 in the cell, or 1.8 a nm²", "abbreviations": {"acac": "acetylacetonate, C5H7O2"}, "face": "Mo(321)", "about": "Part of a network of reactions for the thermal atomic layer deposition of Mo on itself. The slab was cut from the crystal at rev-vdW-DF2's lattice (a = 3.149 Å), and is 8.2 Å thick, with its lowest 45% of atoms held. It has narrow (110) terraces, between close-packed steps. In rev-vdW-DF2's tests of this slab with Cl, CO and an adatom, a finer k-mesh than the energies' moved an energy of adsorption by up to 0.02 eV (0.9%), a wider cell (where the site was the same) by 0.010 eV (0.5%), and more held layers by 0.007 eV (0.4%), where the percentages are of those energies' mean size.", "method": "Plane-wave PAW DFT in our DFT code. rev-vdW-DF2 made the structures and vibrations, from starts that learned potentials proposed, and r²SCAN+rVV10, optB88-vdW and RPBE are single points on those structures. optB88-vdW is close kin to rev-vdW-DF2, so their agreement shows little. RPBE has no dispersion, so it binds large fragments too weakly, to the slab and to each other. A star marks what is adsorbed. Energies are electronic, with no zero-point energy unless they say so. PET-MAD ran with D3 dispersion. The slab is Mo99, with its lowest 45 atoms held, in a cell of 1.67 nm² by 27.5 Å, with a dipole correction. Its k-mesh is 2×2 shifted for structures and 2×2 shifted for energies, which are extrapolated from a Gaussian smearing of 0.2 eV. Each energy had a search for lower electronic states. rev-vdW-DF2's also tested for a magnet, and the other methods have spin only where it found one. In a bond or a structure the slab's atoms are marked (s) and the layer's (l), and z is from the slab's highest atom under the layer alone. Atoms count as bonded within 1.22 times the sum of their covalent radii plus 0.1 Å, and hollows of different stacking aren't told apart. Wavenumbers are with the slab held still, so by the reduced mass the stretch of a bond to one of its atoms is too low, by up to about half where that atom is much the lighter. The layer is held still too, so the stretch of a heavy atom's bond to one of its light atoms can be several times too low. The layer's copies are spectators, and whatever the equation names is added to them. Every structure has that same count, which stay whole on the slab but are arranged anew, and its energy is taken against the layer alone, as its own search arranged it, which needn't be the lowest way. What is added can squeeze the spectators into the rest of a small cell, which can cost more than on a wide face at this coverage. Only a metal atom that is added, bare or in a complex, may bond to spectators, and not if one of its ligands is their like. Any other bond to one counts as another species, and so as another step. Whether such a layer would form, or last at a process's temperature, isn't tested here. Each reactant and product is at its lowest found, in a cell of its own with the whole layer.", "the_layer_alone_in_rev-vdW-DF2": {"copies_by_their_bonds": {"C to 1 Mo; C to 2 Mo (×2); O to 2 Mo (×2)": 2, "O to 2 Mo (×2)": 1}}, "search": "The learned potential PET-MAD began 18 scans and 40 guesses with the bonds half made, tried tops in 64 further arrangements of the spectators, and refined the lowest. DFT tried 3 of its lowest paths, and a lower one may exist. Moves between sites, of the spectators too, are taken to be faster than the step.", "known_errors": ["Against 15 barriers of small molecules on Ru, Rh, Ir and NiAl, derived from measurements (three are those of functionals that match molecular beams, one of them RPBE), the mean absolute error was 0.41 eV (46% of the mean size) in rev-vdW-DF2, 0.50 (55%) in r²SCAN+rVV10, 0.35 (39%) in optB88-vdW and 0.16 (18%) in RPBE. On average rev-vdW-DF2 put the 7 from the gas 0.56 eV (77%) too low, the 5 splittings on the surface 0.29 eV (31%) too low and the 3 recombinations 0.28 eV (22%) too high. In rev-vdW-DF2, 29 differences between them of over 0.2 eV (0.87 on average) were 58% off, and 86% had the right sign. So rev-vdW-DF2 missed our pass mark (0.2 eV and 25%, with differences under 50% off and 85% right in sign). RPBE met it. Trends between faces are barely tested. No measured case had a halogen, a precursor or a large ligand, or was on Mo or a silicide.", "That check is of clean faces. Among spectators only two values were checked, water's binding among O on Ru and CO's barrier to burning among O on Rh (with 0.44 of a layer, against the measured 0.5), and the mean absolute error was 0.18 eV (20% of the mean size) in rev-vdW-DF2, 0.33 (37%) in r²SCAN+rVV10, 0.18 (21%) in optB88-vdW and 0.27 (30%) in RPBE. These are too few for a pass.", "A lower arrangement may exist. A fragment that is no step's reactant has seldom had such a start.", "Of 161 random states and tops on covered faces, a search twice as long from another seed found one lower by over 0.1 eV for 29 (18%), by 1.12 eV at most, and only a higher one for 25. It found one for 1 of the 2 that had none.", "In 14 random cases with no spin in the narrower cells, VASP's r²SCAN+rVV10 gave the saddles' heights over their two ends within 0.008 eV of this program's on average (1.0% of their mean size), and 0.04 eV at worst."], "outcome": "The top is a saddle that was converged on DFT's forces, with a negative curvature along its mode. DFT relaxations from its two sides gave the structures before and after it. Those could stop at 0.05 eV/Å, so either may be a shelf and no true minimum.", "top_above_the_reactants_eV": {"covered": {"rev-vdW-DF2": 0.04, "r²SCAN+rVV10": 0.04, "optB88-vdW": 0.06, "RPBE": 0.05, "range": "0.02 eV, of values near zero (0.02 eV without RPBE)"}, "clean": {"rev-vdW-DF2": 0.03, "r²SCAN+rVV10": 0.03, "optB88-vdW": 0.05, "RPBE": 0.04}}, "top_above_the_free_molecule_eV": {"covered": {"rev-vdW-DF2": -2.98, "r²SCAN+rVV10": -3.23, "optB88-vdW": -2.72, "RPBE": -2.35, "range": "0.88 eV, 31% of their mean size (0.51 eV without RPBE)", "signs": "agree"}, "clean": {"rev-vdW-DF2": -2.85, "r²SCAN+rVV10": -3.09, "optB88-vdW": -2.59, "RPBE": -2.25}}, "top_above_the_products_eV": {"covered": {"rev-vdW-DF2": 0.75, "r²SCAN+rVV10": 0.87, "optB88-vdW": 0.6, "RPBE": 0.31, "range": "0.56 eV, 89% of their mean size (0.27 eV without RPBE)"}, "clean": {"rev-vdW-DF2": 0.67, "r²SCAN+rVV10": 0.77, "optB88-vdW": 0.7, "RPBE": 0.74}}, "reaction_energy_eV": {"covered": {"r²SCAN+rVV10": -0.84, "optB88-vdW": -0.54, "RPBE": -0.26, "signs": "agree"}, "clean": {"rev-vdW-DF2": -0.64, "r²SCAN+rVV10": -0.73, "optB88-vdW": -0.65, "RPBE": -0.7}}, "rise_of_the_top_from_the_clean_face_eV": {"rev-vdW-DF2": -0.13, "r²SCAN+rVV10": -0.15, "optB88-vdW": -0.13, "RPBE": -0.11, "range": "0.04 eV, 31% of their mean size (0.02 eV without RPBE)", "signs": "agree"}, "rates": {"about": "By transition-state theory, at kT/h over the highest in free energy of the top and the two sides, with no tunnelling, diffusion or count of equivalent paths. Where two fragments meet, a constant is per site, and is to be multiplied by both coverages. The adsorbate's atoms vibrate harmonically on a rigid slab, with imaginary modes and those under 50 cm⁻¹ raised to that, which understates the entropy of what is loosely bound. They leave out the layer's own vibrations and the entropy of its arrangements.", "°C": [200, 300, 400], "forward": {"rev-vdW-DF2_zero_point_change_to_the_top_eV": -0.06, "rev-vdW-DF2_prefactor_over_the_top_at_300_°C_per_s": "9.5e+12", "log10_rate_constant_per_s": {"rev-vdW-DF2": [13.0, 13.1, 13.1], "r²SCAN+rVV10": [13.0, 13.1, 13.1], "optB88-vdW": [12.9, 13.0, 13.0], "RPBE": [13.0, 13.1, 13.1], "range": [0.1, 0.1, 0.1], "range_without_RPBE": [0.1, 0.1, 0.1]}}, "backward": {"rev-vdW-DF2_zero_point_change_to_the_top_eV": -0.04, "rev-vdW-DF2_prefactor_over_the_top_at_300_°C_per_s": "7.4e+12", "log10_rate_constant_per_s": {"rev-vdW-DF2": [5.1, 6.6, 7.6], "r²SCAN+rVV10": [3.8, 5.4, 6.6], "optB88-vdW": [6.8, 7.9, 8.7], "RPBE": [9.9, 10.5, 10.9], "range": [6.1, 5.1, 4.3], "range_without_RPBE": [3.0, 2.5, 2.1]}}, "from_the_gas": {"about": "Of an ideal gas that is trapped at every collision, and then either leaves or takes this step, on 15 sites a nm². It assumes a free way to where the path begins, which may be a ready hole in the layer, so the real chance may be orders of magnitude lower.", "collisions_per_site_and_s_at_10_Pa": [22000.0, 20000.0, 18000.0], "log10_chance_per_collision_if_the_way_in_is_free": {"rev-vdW-DF2": [0.0, 0.0, 0.0], "r²SCAN+rVV10": [0.0, 0.0, 0.0], "optB88-vdW": [0.0, 0.0, 0.0], "RPBE": [0.0, 0.0, 0.0], "range": [0.0, 0.0, 0.0], "range_without_RPBE": [0.0, 0.0, 0.0]}}}, "in_rev-vdW-DF2": {"apart": {"BH3*": "B to 4 Mo; H to 1 Mo (×3)", "BH2*": "B to 4 Mo; H to 1 Mo (×2)", "H*": "H to 2 Mo"}, "along_the_path": {"before": {"eV_against_the_top_on_the_structures_mesh": -0.04, "parting_B1–H4_Å": 1.38, "bonded": "B to 4 Mo; H to 1 Mo (×3)"}, "top": {"eV_against_the_top_on_the_structures_mesh": 0.0, "parting_B1–H4_Å": 1.7, "bonded": "B to 4 Mo; H to 1 Mo (×2); H to 2 Mo"}, "after": {"eV_against_the_top_on_the_structures_mesh": -0.3, "parting_B1–H4_Å": 2.84, "bonded": "B to 4 Mo; H to 1 Mo (×2); H to 3 Mo"}}, "at_the_top": {"bonds_to_the_slab_Å": {"B1–Mo(s)": [2.34, 2.35, 2.37, 2.38], "H2–Mo(s)": [1.97], "H3–Mo(s)": [2.0], "H4–Mo(s)": [1.85, 2.12]}, "own_bonds_Å": {"B1–H2": 1.29, "B1–H3": 1.29}, "bader_charge_e": -0.96, "bader_charges_e": {"B1": 0.47, "H2": -0.53, "H3": -0.55, "H4": -0.36}, "work_function_eV": {"the_layer_alone": 3.55, "with_it": 3.54}, "wavenumbers_cm-1": "537i 250 397 464 519 666 684 923 1308 1409 1869 1905", "to_the_nearest_spectators_Å": ["H4–H(l) 2.90", "H2–O(l) 3.74", "H4–O(l) 4.11"], "structure_Å": "B1 0.00 0.00 0.25; H2 -0.35 1.08 0.87; H3 0.47 -0.70 1.23; H4 -1.59 -0.55 0.07; Mo(s) 1.41 0.35 -1.63; Mo(s) -1.01 -1.05 -1.62; Mo(s) -0.65 1.96 -0.87; Mo(s) 1.53 -1.73 -0.12; Mo(s) -3.07 0.62 -0.88; H(l) -3.52 0.10 2.15; O(l) -1.51 4.58 1.52; O(l) -1.79 -4.42 1.46"}}, "notes": ["Some of the clean face's values are from a cell of another width."], "doubts": ["The barrier to getting through the layer from the gas has no estimate here, and may be what limits this step."], "run_times": ["a search for a fragment's layers with the learned potential PET-MAD (225 atoms): 10,186 s on 16 vCPUs (AMD EPYC).", "anneals by molecular dynamics, and relaxations with a learned potential, and not DFT (141 atoms): 88 s on one shared H100.", "relaxations with a learned potential, and not DFT (141 atoms): 3 s on one shared H100.", "rev-vdW-DF2 relaxation of a slab in our DFT code, 4 runs (141 atoms): 270 to 984 s each on 16 vCPUs (AMD EPYC).", "rev-vdW-DF2 single point on a slab in our DFT code, with a search for lower electronic states, 4 runs (141 to 145 atoms): 96 to 1,849 s each on 16 vCPUs (AMD EPYC, Intel Xeon).", "a search for a fragment's poses with the learned potential PET-MAD (103 atoms): 218 s on 16 vCPUs (Intel Xeon).", "a search for a step's saddles with the learned potential PET-MAD, 2 runs (103 to 145 atoms): 352 to 858 s each on 16 vCPUs (AMD EPYC, Intel Xeon).", "a search for a fragment's poses among spectators with the learned potential PET-MAD (145 atoms): 559 s on 16 vCPUs (AMD EPYC).", "rev-vdW-DF2 search for a saddle and its ends in our DFT code, with the learned potential PET-MAD choosing the steps (145 atoms): 4,789 s on 16 vCPUs (Intel Xeon).", "r²SCAN+rVV10 single point on a slab in our DFT code, with a search for lower electronic states, 2 runs (141 to 145 atoms): 347 to 1,148 s each on 16 vCPUs (AMD EPYC, Intel Xeon).", "optB88-vdW single point on a slab in our DFT code, with a search for lower electronic states, 2 runs (141 to 145 atoms): 222 to 267 s each on 16 vCPUs (AMD EPYC, Intel Xeon).", "RPBE single point on a slab in our DFT code, with a search for lower electronic states, 2 runs (141 to 145 atoms): 74 to 204 s each on 16 vCPUs (AMD EPYC, Intel Xeon).", "rev-vdW-DF2 force constants of an adsorbate by finite differences in our DFT code (145 atoms): 1,252 s on 16 vCPUs (Intel Xeon)."]}